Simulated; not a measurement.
{"formula": "NaSbH2Cl8", "space_group": "C2/m", "property": "band gap", "method": {"name": "HSE06, without phonons or spin–orbit coupling, but for the values that name the coupling", "program": "dft", "known_error": "In our tests on 31 oxides and halides of Zn, Cd, Ga, In, Ge, Sn or Sb, HSE06's gap was nearly always narrower than the measured one, by 0.55 eV on average."}, "notes": ["The change that spin–orbit coupling makes to the gap is from HSE06 made self-consistent with it."], "values": {"band_gap_eV": 3.42, "gap_type": "direct", "valence_top_at": "Γ", "conduction_bottom_at": "Γ", "least_direct_gap_eV": 3.42, "band_gap_with_spin_orbit_eV": 3.42, "least_direct_gap_with_spin_orbit_eV": 3.42}, "structure": {"cell": {"a": 9.911, "b": 7.491, "c": 7.718, "beta": 91.93}, "sites": [["Na", "2a", 0, 0, 0], ["Sb", "2c", 0, 0, 0.5], ["H", "4i", 0.2806, 0, 0.8133], ["Cl", "4i", 0.2396, 0, 0.5081], ["Cl", "4i", 0.2872, 0, 0.9818], ["Cl", "8j", 0.0019, 0.2278, 0.7193]], "relaxed_in": "r²SCAN+rVV10", "starting_structure": "a calculated one from the Alexandria database"}, "ground_state": {"method": "r²SCAN+rVV10", "program": "dft", "energy_above_hull_meV_per_atom": 5, "band_gap_eV": 2.49, "band_gap_with_spin_orbit_eV": 2.5, "magnetic_order": "none"}, "notes_on_the_results": {"notes": ["The remaining notes are on the crystal's structure and ground state.", "The crystal's relaxation began in space group P-1 with 12 atoms in the primitive cell, and ended within 0.03 Å of the higher symmetry of space group C2/m."]}, "run_times": {"this_property": ["HSE06 single point with band energies (12 atoms, 45 k-points, bands at 8 k-points): 22 s on 16 vCPUs (Intel Xeon).", "HSE06 single point (12 atoms, 18 k-points): 12 s on 16 vCPUs (Intel Xeon).", "HSE06+SOC single point (12 atoms, 18 k-points): 57 s on 16 vCPUs (Intel Xeon).", "Together these used 24 vCPU-minutes."]}}